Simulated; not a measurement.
{"formula": "NbCoGa", "space_group": "P-62m", "property": "orbital make-up of the electronic states", "method": {"name": "r²SCAN, with Löwdin's projections of the states", "program": "our DFT code", "known_error": "In our tests on 61 crystals, our DFT code and VASP agreed within 0.05 eV on a centre and 1 point on a share nine times in ten, but another choice of orbitals often changes a share by 10 to 60% of itself, and typically moves a centre by 0.1 eV, or by 0.3 for an early metal's d and 0.7 for a metal's p."}, "notes": ["Our DFT code projects the states on free atoms' orbitals, made orthogonal by Löwdin's method, and our own script averages over energy, so counts and shares are approximate.", "A shell's centre is the mean energy of the middle 80% of its filled states, over all its element's atoms, and its marks are the means around their 10% and 90% points. Its count includes its share of the bonds, so a formally empty shell has one too.", "Energies are from the Fermi level, and states are counted down to −12 eV, or −17 for Nb 4d, Ga 4s and Ga 4p. A shell may have gaps between its marks, so its centre is a mean and needn't be a level. Weight in a distant band can pull a mark far out, and the centre too.", "Densities of states are of both spins, and are converged to about 5%, except beside narrow peaks and in dips. Those at the Fermi level are averaged over about 0.1 eV, so beside a steep edge they take in its tail.", "The rest of the states lies in shells that aren't named, such as most elements' outer s, or in no orbital, as between the atoms. Most metals' empty p shells aren't projected on, so their neighbours' counts and shares take in part of that weight.", "The remaining notes are on the crystal's structure and ground state.", "r²SCAN puts the magnetic metals Cr, Fe and Co too low in energy beside many of their compounds, so one that has been made can seem unstable, most of all where that element is among its competing phases.", "r²SCAN can give a metal moments that are too large, or that the real one lacks, and can choose the wrong order."], "structure": {"cell": {"a": 6.924, "c": 3.061}, "sites": [["Nb", "3f", 0.3866, 0, 0], ["Co", "1a", 0, 0, 0], ["Co", "2d", "1/3", "2/3", 0.5], ["Ga", "3g", 0.7245, 0, 0.5]], "relaxed_in": "r²SCAN", "starting_structure": "a calculated one from the Alexandria database"}, "values": {"filled_shells": {"Nb 4d": {"electrons_per_atom": 4.3, "centre_eV": -2.77, "lower_mark_eV": -5.8, "upper_mark_eV": -0.8}, "Co 3d": {"electrons_per_atom": 7.8, "centre_eV": -2.32, "lower_mark_eV": -3.9, "upper_mark_eV": -1.0}, "Ga 4s": {"electrons_per_atom": 1.1, "centre_eV": -7.54, "lower_mark_eV": -9.5, "upper_mark_eV": -3.6}, "Ga 4p": {"electrons_per_atom": 2.4, "centre_eV": -3.53, "lower_mark_eV": -6.9, "upper_mark_eV": -1.0}}, "states_at_the_fermi_level_per_eV_per_atom": 0.058, "mean_states_per_eV_per_atom_in_ranges_from_the_fermi_level": {"−1.5 to 0 eV": 0.75, "−0.3 to 0 eV": 0.13, "0 to 0.3 eV": 0.34, "0 to 1.5 eV": 0.87}, "shares_at_the_fermi_level_percent": {"Nb 4d": 46, "Co 3d": 37, "Ga 4p": 12, "Ga 4s": 2, "the rest": 4}, "states_at_the_fermi_level_per_eV_per_atom_of_its_element": {"Nb 4d": 0.079, "Co 3d": 0.064, "Ga 4s": 0.003, "Ga 4p": 0.02}}, "ground_state": {"method": "r²SCAN", "program": "our DFT code", "energy_above_hull_meV_per_atom": 56, "magnetic_order": "ferromagnetic"}, "notes_on_the_results": {"notes": ["Within 1.5 eV of the Fermi level the density of states, per eV and atom and averaged over about 0.1 eV, is highest (1.36) at −1.35 eV. Within 1.5 eV of the Fermi level it is lowest (0.044) at −0.05 eV."]}, "run_times": {"this_property": ["Our DFT code, r²SCAN single point with density of states (9 atoms, 432 k-points, 2,541-point k-mesh for the density of states, spin-polarised): 56 s on 16 vCPUs (AMD EPYC)."]}}